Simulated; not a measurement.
{"formula": "InTa2F11", "space_group": "Ibam", "property": "refractive index and optical absorption", "method": {"name": "r²SCAN by independent particles, moved to HSE06's gap, without excitons, local fields, phonons or spin–orbit coupling", "program": "dft", "known_error": "In our tests on 54 crystals with direct gaps over 1.2 eV, it missed the refractive index measured below the gap by 3% on average, while Abbe numbers were about a quarter too high, and absorption near the edge was often only half the measured."}, "notes": ["The onsets share the error of HSE06's gap. We have no test on such crystals, and in our tests on other compounds of early transition metals HSE06 was usually wider than the measured gap, mostly an edge of absorption, by 0.4 to 1.0 eV.", "Coordinates of k are in the reciprocal axes of the conventional cell.", "The remaining notes are on the crystal's structure and ground state.", "The gap of a halide in r²SCAN is typically 25 to 35% too narrow, by our tests.", "With spin–orbit coupling a gap in r²SCAN is usually too narrow, so it needn't be nearer the real one than the gap without."], "caution": "Some of these results are doubtful; see the notes after them.", "values": {"refractive_index_at_long_wavelengths": 1.57, "electronic_permittivity": 2.46, "refractive_index_at_589_nm": 1.59, "refractive_index_at_589_nm_by_polarisation": {"along a": 1.56, "along b": 1.61, "along c": 1.61}, "birefringence_at_long_wavelengths": 0.045, "birefringence_at_589_nm": 0.051, "abbe_number": 29, "onset_of_direct_absorption_at_1_per_μm_eV": 4.12, "onset_above_band_gap_eV": 0.09, "onset_of_direct_absorption_at_10_per_μm_eV": 4.32, "direct_absorption_at_589_nm_per_μm": 0, "efficiency_of_an_ideal_solar_cell_0.5_μm_thick_by_direct_absorption_percent": 0.0}, "structure": {"cell": {"a": 7.865, "b": 10.095, "c": 12.845}, "sites": [["In", "4a", 0, 0, 0.25], ["Ta", "8j", 0.1136, 0.3141, 0], ["F", "4d", 0.5, 0, 0], ["F", "8j", 0.1344, 0.7103, 0], ["F", "16k", 0.0989, 0.1807, 0.1034], ["F", "16k", 0.2366, 0.4034, 0.1051]], "relaxed_in": "r²SCAN", "starting_structure": "a calculated one from the Alexandria database"}, "ground_state": {"method": "r²SCAN", "program": "dft", "energy_above_hull_meV_per_atom": 45, "magnetic_order": "none"}, "notes_on_the_results": {"notes": ["Every transition is moved up by 0.74 eV, which makes the least direct gap 4.04 eV, as in HSE06. That is also its band gap, to within 0.02 eV.", "The transition across r²SCAN's least direct gap, at the zone-boundary point k = (0, 0, 1), is forbidden or nearly so: its Kane energy 2|p|²/m is under 0.01 eV. The first transition at that point whose mean Kane energy is 1 eV or more lies 1.93 eV higher.", "Some polarisation reaches 1 per μm at 4.09 eV, and at 4.40 eV all of them do, a spread of 0.31 eV. By axis, it is first reached at 4.40 eV along a, 4.12 eV along b and 4.09 eV along c.", "Up to 11 eV, the mean ε₂, smoothed by 0.1 eV, has 8 peaks, of which the lowest in energy and the most prominent are 0.67 at 4.4 eV, 2.1 at 6.8 eV, 2.9 at 8.5 eV and 2.0 at 10.7 eV.", "Spin–orbit coupling, which is left out, narrows the least direct gap by 0.12 eV, and may move the onsets by as much."]}, "run_times": {"this_property": ["HSE06 single point with band energies (28 atoms, 16 k-points, bands at 3 k-points): 40 s on 16 vCPUs (AMD EPYC).", "r²SCAN single point with independent-particle optics (28 atoms, 45 k-points, 237 bands, k·p interpolation between the k-points): 1.9 min on 4 vCPUs (AMD EPYC).", "r²SCAN single point with independent-particle optics (28 atoms, 45 k-points, 1 k-point for the optics, 69 empty bands): 47 s on 4 vCPUs (AMD EPYC).", "Together these used 21 vCPU-minutes."]}}